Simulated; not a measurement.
{"series": "Layers of HCOO*, on the faces of conductors", "what_changes": "the face", "about": "These values are gathered from the members' own records, and the series may have further members that aren't given here. A pair of members is compared in the methods that have both. The methods disagree on it if two put it in opposite orders, each by more than any stated margin, and it's otherwise too close to tell if one is within that margin. Signs are counted likewise. A percentage is null where the mean size is within the margin. Agreement between methods doesn't show that they're right.", "quantities": [{"quantity": "the rise in the mean energy of a copy from a lone one to 3 a nm², with the layer's energy taken as linear between the calculated counts, in eV", "methods_and_checks": ["Plane-wave PAW DFT. rev-vdW-DF2 made the structures and vibrations, from starts that learned potentials proposed, and r²SCAN+rVV10, optB88-vdW and RPBE are single points on those structures. optB88-vdW is close kin to rev-vdW-DF2, so their agreement shows little. RPBE has no dispersion, so it binds large fragments too weakly, to the slab and to each other. A star marks what is adsorbed. Energies are electronic, with no zero-point energy unless they say so. PET-MAD ran with D3 dispersion. Each layer is the lowest that was found with every copy whole and touching the slab, and with no atom of the slab over about 1.8 Å from its site. It has to repeat with the cell, so an order that doesn't fit is missed. Copies may not come within bonding distance, of about 1.25 single bonds, except by metal, Si or B atoms, or as bare P. Nothing here tests a layer against breaking up, or against a compound of the film. Against the 7 densest layers seen in vacuum on Ru and Rh, the mean absolute error was 0.10 of a layer (17% of the mean size) in rev-vdW-DF2, 0.14 (23%) in r²SCAN+rVV10, 0.10 (17%) in optB88-vdW and 0.08 (14%) in RPBE. Ours end where one more molecule binds by under 30 kT, partly at assumed temperatures, and Cl's and Br's were 56% and 31% too dense in rev-vdW-DF2, though slow sticking may limit the measured ones. Against 2 measured falls of binding with coverage on Ru, the mean absolute error was 0.18 eV (41% of the mean size) in rev-vdW-DF2, 0.15 (34%) in r²SCAN+rVV10, 0.18 (40%) in optB88-vdW and 0.07 (16%) in RPBE. So rev-vdW-DF2 met our pass mark (20% in the layers, and 0.2 eV and 50% in the falls). No measured case was of a large ligand, or on Mo or a compound."], "members": [{"member": "Co(0001)", "rev-vdW-DF2": -0.02, "r²SCAN+rVV10": -0.04, "optB88-vdW": -0.03, "RPBE": 0.0}, {"member": "Cu(111)", "rev-vdW-DF2": -0.03, "r²SCAN+rVV10": -0.04, "optB88-vdW": -0.04, "RPBE": 0.04}, {"member": "Ir(100)", "rev-vdW-DF2": -0.03, "r²SCAN+rVV10": -0.03, "optB88-vdW": -0.04, "RPBE": 0.03}, {"member": "Ir(111)", "note": "Its own record lists doubts.", "rev-vdW-DF2": -0.05, "r²SCAN+rVV10": -0.07, "optB88-vdW": -0.06, "RPBE": 0.04}, {"member": "Ir(211)", "rev-vdW-DF2": 0.07, "r²SCAN+rVV10": 0.07, "optB88-vdW": 0.06, "RPBE": 0.11}, {"member": "Mo(110)", "rev-vdW-DF2": -0.04, "r²SCAN+rVV10": -0.05, "optB88-vdW": -0.03, "RPBE": -0.03}, {"member": "Mo(111)", "note": "Its own record lists doubts.", "rev-vdW-DF2": -0.06, "r²SCAN+rVV10": -0.08, "optB88-vdW": -0.07, "RPBE": -0.03}, {"member": "Mo(321)", "rev-vdW-DF2": 0.0, "r²SCAN+rVV10": -0.03, "optB88-vdW": 0.03, "RPBE": 0.21}, {"member": "Ni(111)", "note": "Its own record lists doubts.", "rev-vdW-DF2": -0.01, "r²SCAN+rVV10": -0.02, "optB88-vdW": -0.01, "RPBE": 0.02}, {"member": "Pt(111)", "note": "Its own record lists doubts.", "rev-vdW-DF2": -0.03, "r²SCAN+rVV10": -0.04, "optB88-vdW": -0.05, "RPBE": 0.05}, {"member": "Rh(100)", "rev-vdW-DF2": -0.03, "r²SCAN+rVV10": -0.04, "optB88-vdW": -0.04, "RPBE": 0.04}, {"member": "Rh(111)", "rev-vdW-DF2": -0.03, "r²SCAN+rVV10": -0.05, "optB88-vdW": -0.04, "RPBE": 0.06}, {"member": "Rh(211)", "rev-vdW-DF2": 0.05, "r²SCAN+rVV10": 0.05, "optB88-vdW": 0.04, "RPBE": 0.09}, {"member": "Ru(0001)", "rev-vdW-DF2": -0.1, "r²SCAN+rVV10": -0.11, "optB88-vdW": -0.1, "RPBE": 0.0}, {"member": "Ru(10-11)", "rev-vdW-DF2": 0.02, "r²SCAN+rVV10": -0.01, "optB88-vdW": 0.02, "RPBE": 0.11}, {"member": "Ru(10-15)", "rev-vdW-DF2": 0.12, "r²SCAN+rVV10": 0.15, "optB88-vdW": 0.11, "RPBE": 0.15}, {"member": "W(110)", "rev-vdW-DF2": 0.03, "r²SCAN+rVV10": 0.08, "optB88-vdW": 0.0, "RPBE": -0.08}], "agreement": {"margin": 0.03, "all methods but RPBE": {"on_each_member's_sign": {"agree": 6, "disagree": 0, "too_close_to_tell": 11}, "on_each_pair's_order": {"agree": 67, "disagree": 0, "too_close_to_tell": 69}}, "all methods": {"on_each_member's_sign": {"agree": 3, "disagree": 6, "too_close_to_tell": 8}, "on_each_pair's_order": {"agree": 50, "disagree": 16, "too_close_to_tell": 70}}, "r²SCAN+rVV10 against rev-vdW-DF2": {"on_each_member's_sign": {"agree": 7, "disagree": 0, "too_close_to_tell": 10}, "on_each_pair's_order": {"agree": 72, "disagree": 0, "too_close_to_tell": 64}, "mean_difference": -0.00706, "mean_absolute_difference_as_percent_of_the_mean_size": 38.9, "mean_absolute_difference_in_changes_between_members_as_percent_of_their_mean_size": 35.1}, "optB88-vdW against rev-vdW-DF2": {"on_each_member's_sign": {"agree": 6, "disagree": 0, "too_close_to_tell": 11}, "on_each_pair's_order": {"agree": 74, "disagree": 0, "too_close_to_tell": 62}, "mean_difference": -0.00647, "mean_absolute_difference_as_percent_of_the_mean_size": 26.4, "mean_absolute_difference_in_changes_between_members_as_percent_of_their_mean_size": 21.2}, "RPBE against rev-vdW-DF2": {"on_each_member's_sign": {"agree": 3, "disagree": 1, "too_close_to_tell": 13}, "on_each_pair's_order": {"agree": 57, "disagree": 14, "too_close_to_tell": 65}, "mean_difference": 0.0559, "mean_absolute_difference_as_percent_of_the_mean_size": 162.5, "mean_absolute_difference_in_changes_between_members_as_percent_of_their_mean_size": 110.9}}}]}